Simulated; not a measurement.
{"formula": "SrN2", "space_group": "P4_2/mnm", "property": "effective masses", "method": {"name": "r²SCAN without spin–orbit coupling or phonons, as the bare bands' conductivity masses, averaged over each edge's carriers at 300 K", "program": "The DFT code and BoltzTraP2 26.3.1", "known_error": "We have no test on magnets, whose masses depend strongly on the functional."}, "notes": ["A carrier's mass is the harmonic mean over directions.", "The distance to the next band is the least at one k-point, among the states within 0.1 eV of the edge.", "The moments are held in their order, which a real crystal may have lost at 300 K. Another order, even of nearly the same energy, can halve or double a heavy mass.", "The remaining notes are on the crystal's structure and ground state.", "r²SCAN makes azides too stable beside N₂. So an azide can seem stable though the real one would release energy by giving off N₂.", "r²SCAN can choose the wrong magnetic order, or give one to a crystal that really has none."], "caution": "Some of these results are doubtful; see the notes after them.", "structure": {"cell": {"a": 4.357, "c": 5.277}, "sites": [["Sr", "2a", 0, 0, 0], ["N", "4f", 0.399, 0.399, 0]], "relaxed_in": "r²SCAN", "starting_structure": "a calculated one from the Open Quantum Materials Database"}, "values": {"electron_mass_mₑ": 1.1, "electron_masses_by_direction_mₑ": {"in the ab plane": 1.4, "along c": 0.81}, "electron_density_of_states_mass_mₑ": 3.2, "effective_density_of_conduction_states_at_300_K_per_cm3": 1.4e+20, "distance_to_the_next_conduction_band_of_its_spin_eV": 0.09, "hole_mass_mₑ": 2.0, "hole_masses_by_direction_mₑ": {"in the ab plane": 1.6, "along c": 3.8}, "hole_density_of_states_mass_mₑ": 6.1, "effective_density_of_valence_states_at_300_K_per_cm3": 3.8e+20, "distance_to_the_next_valence_band_of_its_spin_eV": 0.1}, "ground_state": {"method": "r²SCAN", "program": "dft", "energy_above_hull_meV_per_atom": 60, "magnetic_order": "antiferromagnetic"}, "notes_on_the_results": {"notes": ["The gap of these bands, 0.36 eV, is well under HSE06's, 1.31, so their edges may be other states than the real ones, or have other shapes.", "The magnetic cell is twice as large as the crystal's primitive cell. That folds the bands, so the next band can be the same one, brought from another wavevector.", "The remaining notes are on the crystal's structure and ground state.", "The crystal lies 60 meV per atom above another structure of this formula, a measured one (COD 1534678) in space group I4/mmm.", "In r²SCAN, a gap as narrow as this crystal's is often half the real one, or less."]}, "run_times": {"this_property": ["r²SCAN single point with band energies, 6 runs (12 atoms, 200 k-points, spin-polarised): from 12 s (bands at 50 k-points) to 2.0 min (bands at 320 k-points) on 16 vCPUs, summing to 4.3 min.", "BoltzTraP2, band interpolation and Boltzmann transport (12 atoms, 8 bands, 488 irreducible k-points): 15 s on 4 vCPUs (AMD EPYC).", "Together these used 70 vCPU-minutes."]}}